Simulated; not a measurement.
{"formula": "ScHfSb", "space_group": "I4/mmm", "property": "relaxed structure and formation energy", "method": {"name": "r²SCAN", "program": "dft", "known_error": "On compounds other than oxides and halides in our tests, it missed measured formation enthalpies by 0.06 eV per atom and volumes by 1.6% on average. Its competing phases and elements may have used any of our builds. Put on one zero, their energies agreed within 0.13 meV per atom in nine of ten, but about one magnetic run in fifty ended in another state."}, "notes": ["A learned potential took the relaxation's first steps, and DFT finished it. No distortion of lower symmetry was looked for, except any that an order of spins or orbitals brings, so the crystal may be unstable against one.", "The values with spin–orbit coupling rest on a further run, with no atom moved. All the others leave it out.", "The hull is built from a list of measured and predicted phases of these elements, in the same method. Most of those were relaxed by a learned potential and then loosely by DFT, which in a few left the potential's cell as it was.", "In our tests the cohesive energies of 22 transition metals missed by 0.4 eV per atom on average, and a compound carries its elements' errors in proportion.", "The states at the Fermi level are averaged over about 0.1 eV.", "The formation energy is relative to hcp Sc (ferromagnetic in r²SCAN, unlike the real metal; the moments lower that metal by about 40 meV per Sc atom), hcp Hf and rhombohedral Sb."], "structure": {"cell": {"a": 4.153, "c": 15.791}, "sites": [["Sc", "4e", 0, 0, 0.1734], ["Hf", "4c", 0, 0.5, 0], ["Sb", "4e", 0, 0, 0.3603]], "relaxed_in": "r²SCAN", "before_relaxation": {"source": "a calculated one from the Alexandria database", "space_group": "I4/mmm", "cell": {"a": 4.163, "c": 15.826}, "sites": [["Sc", "4e", 0, 0, 0.1732], ["Hf", "4c", 0, 0.5, 0], ["Sb", "4e", 0, 0, 0.36]]}}, "values": {"formation_energy_eV_per_atom": -0.741, "energy_above_hull_meV_per_atom": 33, "cohesive_energy_eV_per_atom": 5.05, "band_gap_eV": 0.0, "states_at_fermi_level_per_eV_per_atom": 0.92, "unenhanced_sommerfeld_coefficient_mJ_per_K2_per_mol_of_atoms": 2.16, "density_g_per_cm3": 8.42, "volume_Å3_per_atom": 22.69, "magnetic_order": "none", "list_of_orders": [{"order": "parallel spins", "energy_meV_per_magnetic_atom": -0.4}, {"order": "no moments", "energy_meV_per_magnetic_atom": 0}], "formation_energy_with_spin_orbit_eV_per_atom": -0.738, "band_gap_with_spin_orbit_eV": 0.0, "states_at_fermi_level_with_spin_orbit_per_eV_per_atom": 0.92, "dimensions_of_bonding": 3, "is_polar": false, "nearest_neighbours_Å": {"Hf–Hf": 2.94, "Sc–Sb": 2.95}, "neighbours": {"Sc": "5 Sb (1 at 2.95 and 4 at 2.98 Å) and 4 Hf at 3.44 Å", "Hf": "4 Hf at 2.94 Å, 4 Sb at 3.03 Å and 4 Sc at 3.44 Å [distorted cuboctahedron]", "Sb": "5 Sc (1 at 2.95 and 4 at 2.98 Å) and 4 Hf at 3.03 Å"}, "shortest_distances_of_other_pairs_Å": {"Sc–Sc": 3.81}, "lowest_mixture_of_other_formulas": [{"formula": "ScHf2Sb", "space_group": "Cmcm", "share_of_atoms": 0.667, "formation_energy_eV_per_atom": -0.601, "structure_is_from": "Alexandria"}, {"formula": "ScSb", "space_group": "Fm-3m", "share_of_atoms": 0.333, "formation_energy_eV_per_atom": -1.121, "structure_is_from": "the Materials Project"}], "energy_above_that_mixture_meV_per_atom": 33}, "notes_on_the_results": {"notes": ["Another structure of this formula, one from Alexandria in space group P4/nmm, lies 15 meV per atom below the crystal. That structure has a formation energy of −0.756 eV per atom and 22.9 Å³ per atom, and is listed with 6 atoms in its primitive cell. On its own mesh of k-points, that structure's gap is zero in r²SCAN.", "This is the lowest state found from seven collinear starts. The list's distances and energies, per Sc or Hf atom, are from rougher runs with fewer k-points, on the structure relaxed from parallel spins. With the two compared states relaxed and with the full k-points, the lowest of them loses its moments."]}, "run_times": {"relaxation_and_ground_state": ["The learned potential PET-MAD, first guess at the structure, which DFT may not use (6 atoms): 12 s on 4 vCPUs (Intel Xeon).", "r²SCAN single point, 19 runs: from 6 s (6 atoms, 288 k-points, light settings) to 55 s (6 atoms, 800 k-points, spin-polarised) on 4 vCPUs, summing to 6.7 min.", "r²SCAN single point, 2 runs (12 atoms, 144 k-points, spin-polarised, light settings): 16 to 22 s each on 16 vCPUs (AMD EPYC).", "r²SCAN relaxation, 2 runs (6 atoms, 400 k-points, spin-polarised, 6 steps): 12 to 16 s each on 16 vCPUs (AMD EPYC).", "r²SCAN single point with band energies (6 atoms, 400 k-points, bands at 172 k-points): 22 s on 4 vCPUs (Intel Xeon).", "r²SCAN single point with density of states (6 atoms, 147 k-points, 1,176-point k-mesh for the density of states): 14 s on 4 vCPUs (AMD EPYC).", "r²SCAN+SOC single point with density of states (6 atoms, 147 k-points, 1,176-point k-mesh for the density of states): 11 s on 16 vCPUs (AMD EPYC).", "Together these used 51 vCPU-minutes."]}}